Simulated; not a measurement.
{"formula": "Ca2Ir3Ga9", "space_group": "C2/c", "property": "plasma frequency and Fermi velocity", "method": {"name": "r²SCAN", "program": "The DFT code and BoltzTraP2 26.3.1", "known_error": "In our tests on 28 metals, its plasma frequencies missed the measured ones by 13% in the median and were mostly too high, most of all in the magnets Fe and FeSn, at 1.7 and 2.6 times the measured."}, "notes": ["BoltzTraP2 interpolated the bands from 2613 irreducible k-points. The sums over the Fermi surface are at 300 K, without spin–orbit coupling. The plasma frequency is Drude's, unscreened. All electrons are taken to have one mean free path λ, which isn't calculated. Correlations that make electrons heavier are left out."], "values": {"plasma_frequency_eV": 3.31, "rms_fermi_velocity_1e5_m_per_s": 4.56, "resistivity_times_mean_free_path_1e-16_ohm_m2": 22.0, "lowest_plasma_frequency_eV": 2.03, "highest_plasma_frequency_eV": 3.93, "resistivity_times_mean_free_path_along_best_axis_1e-16_ohm_m2": 16.5, "resistivity_times_mean_free_path_along_worst_axis_1e-16_ohm_m2": 50.4}, "structure": {"cell": {"a": 12.994, "b": 7.472, "c": 10.598, "beta": 114.04}, "sites": [["Ca", "8f", 0.1676, 0.0832, 0.2496], ["Ir", "4c", 0.25, 0.25, 0], ["Ir", "8f", 0.0861, 0.2419, 0.5003], ["Ga", "4e", 0, 0.3734, 0.25], ["Ga", "8f", 0.059, 0.0871, 0.9263], ["Ga", "8f", 0.1029, 0.4175, 0.064], ["Ga", "8f", 0.1031, 0.3144, 0.7488], ["Ga", "8f", 0.224, 0.4183, 0.4281]], "relaxed_in": "r²SCAN", "starting_structure": "a calculated one from the Alexandria database"}, "ground_state": {"method": "r²SCAN", "program": "dft", "energy_above_hull_meV_per_atom": 0, "magnetic_order": "none"}, "notes_on_the_results": {"notes": ["The plasma frequency is 3.93 eV at 7° from a, 3.64 along b and 2.03 at 7° from the normal to the ab plane, with a root mean square of 3.31. On their own k-mesh, these sums have 0.34 states per eV and atom at the Fermi level.", "The resistivity times λ is 16.5 × 10⁻¹⁶ Ω m² at 6° from a, 17.9 along b and 50.4 at 6° from the normal to the ab plane, with a harmonic mean of 22.0."]}, "run_times": {"this_property": ["r²SCAN single point with band energies, 12 runs (28 atoms, 98 k-points): from 74 s (bands at 57 k-points) to 7.3 min (bands at 871 k-points) on 16 vCPUs (Intel Xeon), summing to 44 min.", "BoltzTraP2, band interpolation and Boltzmann transport, 5 runs (28 atoms): from 2 s (7 bands, 57 irreducible k-points) to 35 s (8 bands, 2,613 irreducible k-points) on 4 vCPUs (Intel Xeon), summing to 48 s.", "Together these used 12 vCPU-hours."]}}